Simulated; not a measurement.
{"formula": "BaMg5Bi4", "space_group": "P-3m1", "property": "point defect", "of": {"defect": "Mg vacancy", "site": ["Mg", "1b", 0, 0, 0.5]}, "method": {"name": "HSE06 supercell at one k-point, with the atoms held where r²SCAN+rVV10 left them after a search in PBEsol, and corrected for its size", "program": "VASP 6.6.1, with our DFT code for the band gap and the permittivities, and pydefect 0.10.1 for the correction"}, "notes": ["Charges from +2 to −2 were calculated, in a supercell of 60 atoms whose images lie 9.5 Å apart. There, at one mean-value k-point, away from Γ, VASP relaxed 26 defect structures with PBEsol, and then, with r²SCAN+rVV10, the best at each charge that the defect held. A relaxation stops, often at its first step in the second functional, once it is predicted to gain under 4 meV more in the first or 8 meV in the second, and that gain is counted. One that runs out of steps may have up to 50 meV left. The size correction (after Kumagai and Oba) uses a static permittivity of 23 to 24 by axis. Of three sites it is on the one that is lowest at a charge of −2, by 0.13 and 0.65 eV in PBEsol. Its other charges were started only there, and on another site its levels may differ.", "At a charge of 0 or above, the vacancy's holes can bond the anions around it in many ways. So further starting structures brought those anions together, or moved one towards the empty site. The most promising new structures, if any, were also relaxed in r²SCAN+rVV10, and count where it finds them clearly lower. A still lower one isn't ruled out.", "A shallow level's depth isn't the hybrid's own, since the model takes its mass and permittivity from the study in r²SCAN.", "The remaining notes are on the crystal's structure and ground state.", "Without spin–orbit coupling, the gap in r²SCAN+rVV10 of a compound of Pb, Bi or Po can be far wider than the real one, as it is in PbTe and Bi₂Te₃.", "With spin–orbit coupling a gap in r²SCAN+rVV10 is usually too narrow, so it needn't be nearer the real one than the gap without."], "caution": "Some of these results are doubtful; see the notes after them.", "values": {"host_band_gap_eV": 0.59, "stable_charges": [0, -1, -2], "transition_levels": [{"charges": "0/-1", "above_valence_band_eV": 0.0, "below_conduction_band_eV": 0.59, "kind": "shallow acceptor"}, {"charges": "-1/-2", "above_valence_band_eV": 0.03, "below_conduction_band_eV": 0.56, "kind": "shallow acceptor"}]}, "structure": {"cell": {"a": 4.756, "c": 15.643}, "sites": [["Ba", "1a", 0, 0, 0], ["Mg", "1b", 0, 0, 0.5], ["Mg", "2d", "1/3", "2/3", 0.2048], ["Mg", "2d", "1/3", "2/3", 0.67], ["Bi", "2d", "1/3", "2/3", 0.3962], ["Bi", "2d", "1/3", "2/3", 0.8581]], "relaxed_in": "r²SCAN+rVV10", "starting_structure": "a calculated one, made by putting other elements into a structure from the Materials Project or the Crystallography Open Database and relaxing it with the learned potential PET-OMat"}, "ground_state": {"method": "r²SCAN+rVV10", "program": "our DFT code", "energy_above_hull_meV_per_atom": 7, "magnetic_order": "none"}, "notes_on_the_results": {"notes": ["VASP then ran HSE06 on three of the defect's structures and on the perfect cell, with the atoms held. Those are the states that were stable in r²SCAN or might become so, and the hybrid hasn't tested any other charge. The valence-band top is the perfect cell's highest level, moved by r²SCAN's step from its k-point to the true top, and the gap of 0.6 eV is HSE06's by our DFT code. Spin–orbit coupling is left out, and may narrow that gap by up to about 1 eV.", "As the Fermi level rises through the gap, the defect's charge goes from 0 to −1, then −2. (0/−1) is shallow: no deeper state of its hole was found, and a hydrogen-like model with a calculated band mass of 0.3 free-electron masses binds it by under 0.01 eV. (−1/−2) is shallow: no deeper state of its hole was found, and a hydrogen-like model with a calculated band mass of 0.3 free-electron masses binds it by roughly 0.029 eV. No positive state was found to be stable in the gap.", "Counting from the valence-band top, the study from r²SCAN+rVV10's energies, in the same gap, has (0/−1) shallow, under 0.01 eV from the valence-band top by a hydrogen-like model; (−1/−2) shallow, about 0.029 eV from the valence-band top by a hydrogen-like model.", "At a charge of −2, its 6 nearest Bi (at first 3.19 Å away) move by under 0.05 Å on average, and its 6 nearest Mg (at first 3.82 Å away) move about 0.1 Å inwards."], "on_the_method": {"known_error": "This sort of defect wasn't checked systematically, but donors' levels deeper than 0.1 eV were 0.3 eV from measured ones on average, and anion vacancies' 0.5 eV."}}, "run_times": {"this_property": ["Our DFT code, r²SCAN single point, 2 runs (10 atoms): 6 s (36 k-points) and 8 s (144 k-points) on 4 vCPUs (AMD EPYC).", "Our DFT code, r²SCAN single point with band energies (10 atoms, 98 k-points, bands at 76 k-points): 11 s on 16 vCPUs (AMD EPYC).", "Our DFT code, r²SCAN single point with band energies, 3 runs (10 atoms, 98 k-points): from 8 s (bands at 5 k-points) to 12 s (bands at 26 k-points) on 4 vCPUs (AMD EPYC), summing to 31 s.", "Our DFT code, HSE06 single point with band energies (10 atoms, 72 k-points, bands at 1 k-point): 69 s on 16 vCPUs (AMD EPYC).", "Our DFT code, r²SCAN single point with band energies (10 atoms, 72 k-points, bands at 4 k-points): 5 s on 4 vCPUs (AMD EPYC).", "Our DFT code, r²SCAN DFPT Γ-point phonons, permittivity and Born charges with their ground state (10 atoms, 144 k-points, 1,125-point k-mesh for the density and further k-points of its own for the field's response): 2.6 min on 16 vCPUs (AMD EPYC).", "pydefect, finite-size charge corrections, 26 runs: 2 to 3 s each on 4 vCPUs (Intel Xeon), summing to 54 s.", "Its runs, timed or not, include those on the perfect crystal, and the semilocal search for the defect's structures."]}}